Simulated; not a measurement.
{"formula": "Rh3Pd2Ga3", "space_group": "Immm", "property": "orbital make-up of the electronic states", "method": {"name": "r²SCAN, with Löwdin's projections of the states", "program": "our DFT code", "known_error": "In our tests on 61 crystals, our DFT code and VASP agreed within 0.05 eV on a centre and 1 point on a share nine times in ten, but another choice of orbitals often changes a share by 10 to 60% of itself, and typically moves a centre by 0.1 eV, or by 0.3 for an early metal's d and 0.7 for a metal's p."}, "notes": ["Our DFT code projects the states on free atoms' orbitals, made orthogonal by Löwdin's method, and our own script averages over energy, so counts and shares are approximate.", "A shell's centre is the mean energy of the middle 80% of its filled states, over all its element's atoms, and its marks are the means around their 10% and 90% points. Its count includes its share of the bonds, so a formally empty shell has one too.", "Energies are from the Fermi level, and states are counted down to −12 eV, or −17 for Ga 4s and Ga 4p. A shell may have gaps between its marks, so its centre is a mean and needn't be a level. Weight in a distant band can pull a mark far out, and the centre too.", "Densities of states are of both spins, and are converged to about 5%, except beside narrow peaks and in dips. Those at the Fermi level are averaged over about 0.1 eV, so beside a steep edge they take in its tail.", "The rest of the states lies in shells that aren't named, such as most elements' outer s, or in no orbital, as between the atoms. Most metals' empty p shells aren't projected on, so their neighbours' counts and shares take in part of that weight."], "structure": {"cell": {"a": 2.993, "b": 4.318, "c": 17.304}, "sites": [["Rh", "2a", 0, 0, 0], ["Rh", "4j", 0.5, 0, 0.3816], ["Pd", "4i", 0, 0, 0.2362], ["Ga", "2c", 0.5, 0.5, 0], ["Ga", "4j", 0.5, 0, 0.1222]], "relaxed_in": "r²SCAN", "starting_structure": "a calculated one from the Alexandria database"}, "values": {"filled_shells": {"Rh 4d": {"electrons_per_atom": 8.4, "centre_eV": -2.5, "lower_mark_eV": -5.0, "upper_mark_eV": -0.8}, "Pd 4d": {"electrons_per_atom": 9.3, "centre_eV": -2.92, "lower_mark_eV": -4.9, "upper_mark_eV": -0.9}, "Ga 4s": {"electrons_per_atom": 1.0, "centre_eV": -7.6, "lower_mark_eV": -9.6, "upper_mark_eV": -3.6}, "Ga 4p": {"electrons_per_atom": 2.0, "centre_eV": -4.26, "lower_mark_eV": -7.9, "upper_mark_eV": -1.4}}, "states_at_the_fermi_level_per_eV_per_atom": 0.64, "mean_states_per_eV_per_atom_in_ranges_from_the_fermi_level": {"−1.5 to 0 eV": 0.98, "−0.3 to 0 eV": 0.61, "0 to 0.3 eV": 0.43, "0 to 1.5 eV": 0.34}, "shares_at_the_fermi_level_percent": {"Rh 4d": 54, "Pd 4d": 28, "Ga 4p": 10, "Ga 4s": 3, "the rest": 6}, "states_at_the_fermi_level_per_eV_per_atom_of_its_element": {"Rh 4d": 0.91, "Pd 4d": 0.73, "Ga 4s": 0.043, "Ga 4p": 0.17}}, "ground_state": {"method": "r²SCAN", "program": "our DFT code", "energy_above_hull_meV_per_atom": 44, "magnetic_order": "none"}, "notes_on_the_results": {"notes": ["Within 1.5 eV of the Fermi level the density of states, per eV and atom and averaged over about 0.1 eV, is highest (1.41) at −1.30 eV. Within 1.5 eV of the Fermi level it is lowest (0.24) at +0.65 eV."]}, "run_times": {"this_property": ["Our DFT code, r²SCAN single point with density of states (8 atoms, 12×12×12 k-mesh, 22×22×22 k-mesh for the density of states): 52 s on 16 vCPUs (AMD EPYC)."]}}